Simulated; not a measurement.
{"formula": "Ti3Sn7O20", "space_group": "Cmmm", "property": "point defect", "of": {"defect": "Nb on Ti's site", "site": ["Ti", "4l", 0, 0.5, 0.2995]}, "method": {"name": "HSE06 supercell at one k-point, with the atoms held where r²SCAN left them after a search in PBEsol, and corrected for its size", "program": "VASP 6.6.1, with our DFT code for the band gap and the permittivities, and pydefect 0.10.1 for the correction", "known_error": "Twenty donors' levels were 0.13 eV from measured ones on average, but the eight deeper than 0.1 eV were 0.3 off and the worst 1.2."}, "notes": ["Charges from +1 to −1 were calculated, in a supercell of 120 atoms whose images lie 9.4 Å apart. There, at one mean-value k-point, away from Γ, VASP relaxed eleven defect structures with PBEsol, and then, with r²SCAN, the best at each charge that the defect held. A relaxation stops, often at its first step in the second functional, once it is predicted to gain under 4 meV more in the first or 8 meV in the second, and that gain is counted. One that runs out of steps may have up to 50 meV left. The size correction (after Kumagai and Oba) uses a static permittivity of 20 to 23 by axis. Of two sites it is on the one that is lowest at a charge of +1, by 0.01 eV in PBEsol. Its other charges were started only there, and on another site its levels may differ.", "Only the nearest neighbours are listed, so longer bonds may be left out.", "In such a compound of Ti, HSE06's gap may be too wide as well as too narrow, and the levels' depths err with it.", "The remaining notes are on the crystal's structure and ground state.", "The gap in r²SCAN is typically 20 to 30% too narrow, by our tests."], "caution": "Some of these results are doubtful; see the notes after them.", "values": {"host_band_gap_eV": 3.7, "stable_charges": [1, 0], "further_charges_may_be_stable": true, "transition_levels": [{"charges": "+1/0", "above_valence_band_eV": 2.88, "below_conduction_band_eV": 0.82}]}, "structure": {"cell": {"a": 6.657, "b": 6.662, "c": 15.678}, "sites": [["Ti", "2a", 0, 0, 0], ["Ti", "4l", 0, 0.5, 0.2995], ["Sn", "2c", 0.5, 0, 0.5], ["Sn", "4k", 0, 0, 0.1993], ["Sn", "4k", 0, 0, 0.3975], ["Sn", "4l", 0, 0.5, 0.0995], ["O", "4h", 0.1942, 0, 0.5], ["O", "4i", 0, 0.2972, 0], ["O", "8n", 0, 0.3088, 0.2032], ["O", "8n", 0, 0.3092, 0.3955], ["O", "8o", 0.1912, 0, 0.0959], ["O", "8o", 0.2029, 0, 0.2987]], "relaxed_in": "r²SCAN", "starting_structure": "a calculated one from the Materials Project"}, "ground_state": {"method": "r²SCAN", "program": "our DFT code", "energy_above_hull_meV_per_atom": 30, "magnetic_order": "none"}, "notes_on_the_results": {"notes": ["VASP then ran HSE06 on three of the defect's structures and on the perfect cell, with the atoms held. Those are the states that were stable in r²SCAN or might become so, with any other spin that lay lowest in PBEsol but that neither of the two could hold, and the hybrid hasn't tested any other charge. The valence-band top is the perfect cell's highest level, moved by r²SCAN's step from its k-point to the true top, and the gap of 3.7 eV is HSE06's by our DFT code. These values leave out spin–orbit coupling, which hardly changes the ground state's gap.", "As the Fermi level rises through the gap, the defect's charge goes from +1 to 0. (+1/0) lies 2.88 eV above the valence-band top and 0.82 eV below the conduction-band bottom. No negative state was found to be stable in the gap (but no starting structure put a second electron into the first one's distortion).", "Counting from the valence-band top, the study from r²SCAN's energies, in the same gap, has (+1/0) at 2.89 eV. That study's energy at a charge of 0 isn't plain r²SCAN's, whose self-interaction tends to spread a carrier. The trapped electron's energy is taken from its orbital, as calculated in the same structure without that carrier.", "At a charge of +1, it has 6 O at 2.00 Å, where Ti had 6 O at 1.97 Å. At a charge of 0, with one unpaired electron and 82% of the atoms' spin on one Nb, it has 6 O at 2.02 to 2.07 Å, where Ti had 6 O at 1.97 Å.", "With self-interaction taken out, the study in r²SCAN traps an electron 0.82 eV from the conduction-band bottom, at a charge of 0. Methods can differ by half an eV or more on such a carrier, even on one structure.", "Where Nb has a partly filled d or f shell, its levels are less sure, since its structures and spins come from semilocal functionals, and a hybrid too can misplace such a shell. At a charge of −1 the extra electrons spread widely from each of the search's usual starting structures that settled in PBEsol, whose conduction band lies too low. So four distorted starting structures were relaxed again at a k-point where that band lies 0.21 eV higher. None gave a settled structure with those electrons localised in the gap. A DX centre isn't ruled out."]}, "run_times": {"this_property": ["Our DFT code, r²SCAN single point (30 atoms, 32 k-points): 15 s on 4 vCPUs (Intel Xeon 6975P-C).", "Our DFT code, HSE06 single point with band energies (30 atoms, 36 k-points, bands at 2 k-points): 78 s on 16 vCPUs (AMD EPYC 9R45).", "Our DFT code, r²SCAN single point with band energies (30 atoms, 50 k-points, bands at 4 k-points): 11 s on 4 vCPUs (AMD EPYC 9R45).", "Our DFT code, r²SCAN DFPT Γ-point phonons, permittivity and Born charges with their ground state (30 atoms, 50 k-points, further k-points of its own for the field's response): 5.3 min on 4 vCPUs (AMD EPYC 9R45).", "pydefect, finite-size charge corrections, 17 runs: 2 to 7 s each on 4 vCPUs (AMD EPYC), summing to 53 s.", "Its runs, timed or not, include those on the perfect crystal, and the semilocal search for the defect's structures."]}}